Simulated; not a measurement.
{"formula": "LaPdAuSn2", "space_group": "I-4m2", "property": "relaxed structure and formation energy", "method": {"name": "r²SCAN", "program": "dft", "known_error": "On alloys and other crystals with few anions or none in our tests, it missed measured formation enthalpies by 0.05 eV per atom and volumes by 1.5% on average. Its competing phases and elements may have used any of our builds. Put on one zero, their energies agreed within 0.13 meV per atom in nine of ten, but about one magnetic run in fifty ended in another state."}, "notes": ["A learned potential took the relaxation's first steps, and DFT finished it. No distortion of lower symmetry was looked for, except any that an order of spins or orbitals brings, so the crystal may be unstable against one.", "The values with spin–orbit coupling rest on a further run, with no atom moved. All the others leave it out.", "The hull is built from a list of measured and predicted phases of these elements, in the same method. Most of those were relaxed by a learned potential and then loosely by DFT, which in a few left the potential's cell as it was.", "In our tests the cohesive energies of 22 transition metals missed by 0.4 eV per atom on average, and a compound carries its elements' errors in proportion.", "The states at the Fermi level are averaged over about 0.1 eV.", "The formation energy is relative to double hcp La, fcc Pd (ferromagnetic in r²SCAN, unlike the real metal; the moments lower that metal by about 10 meV per Pd atom), fcc Au and grey Sn.", "r²SCAN puts grey tin, the reference for Sn, about 0.1 eV per atom too far below white tin, the metal (against the real difference in Mehl et al., arXiv:2010.07168). So a metal's formation energy can be about 0.1 eV too high for each Sn atom, as our fit to measured intermetallics also finds, with a wide scatter. That changes its energy above the hull only where elemental Sn is a competing phase."], "caution": "Some of these results are doubtful; see the notes after them.", "values": {"formation_energy_eV_per_atom": -0.727, "energy_above_hull_meV_per_atom": 65, "cohesive_energy_eV_per_atom": 4.32, "band_gap_eV": 0.0, "states_at_fermi_level_per_eV_per_atom": 0.38, "unenhanced_sommerfeld_coefficient_mJ_per_K2_per_mol_of_atoms": 0.9, "density_g_per_cm3": 9.48, "volume_Å3_per_atom": 23.82, "magnetic_order": "none", "formation_energy_with_spin_orbit_eV_per_atom": -0.732, "band_gap_with_spin_orbit_eV": 0.0, "states_at_fermi_level_with_spin_orbit_per_eV_per_atom": 0.38, "dimensions_of_bonding": 3, "is_polar": false, "nearest_neighbours_Å": {"Au–Sn": 2.69, "Pd–Sn": 2.69, "La–Sn": 3.58}, "neighbours": {"La": "8 Sn at 3.58 Å, 4 Pd at 3.60 Å and 4 Au at 3.60 Å [2 more Sn at 4.09 Å]", "Pd": "4 Sn at 2.69 Å, 4 Au at 3.29 Å and 4 La at 3.60 Å", "Au": "4 Sn at 2.69 Å, 4 Pd at 3.29 Å and 4 La at 3.60 Å", "Sn": "2 Pd at 2.69 Å, 2 Au at 2.69 Å, 1 Sn at 2.80 Å and 4 La at 3.58 Å [1 more La at 4.09 Å]"}, "lowest_mixture_of_other_formulas": [{"formula": "La2Pd3AuSn4", "space_group": "P-4m2", "share_of_atoms": 0.667, "formation_energy_eV_per_atom": -0.827, "structure_is_from": "Alexandria"}, {"formula": "LaAu2Sn2", "space_group": "P2_1/m", "share_of_atoms": 0.333, "formation_energy_eV_per_atom": -0.669, "structure_is_from": "our own calculations"}], "energy_above_that_mixture_meV_per_atom": 47}, "structure": {"cell": {"a": 4.659, "c": 10.973}, "sites": [["La", "2a", 0, 0, 0], ["Pd", "2c", 0, 0.5, 0.25], ["Au", "2d", 0, 0.5, 0.75], ["Sn", "4e", 0, 0, 0.3723]], "relaxed_in": "r²SCAN", "before_relaxation": {"source": "a guess, made by putting other elements into a known structure and scaling its cell", "space_group": "I-4m2", "cell": {"a": 4.759, "c": 11.011}, "sites": [["La", "2a", 0, 0, 0], ["Pd", "2c", 0, 0.5, 0.25], ["Au", "2d", 0, 0.5, 0.75], ["Sn", "4e", 0, 0, 0.3818]]}}, "notes_on_the_results": {"notes": ["The crystal lies 65 meV per atom above another structure of this formula, one from OQMD in space group P2_1/m. That structure has a formation energy of −0.792 eV per atom and 23.4 Å³ per atom, and is listed with 10 atoms in its primitive cell. On its own mesh of k-points, that structure's gap is zero in r²SCAN.", "No lower state came from starting with parallel or opposed spins."]}, "run_times": {"relaxation_and_ground_state": ["The learned potential PET-MAD, first guess at the structure, which DFT may not use (5 atoms): 12 s on 4 vCPUs (AMD EPYC).", "r²SCAN single point, 8 runs: from 10 s (5 atoms, 256 k-points, light settings) to 42 s (10 atoms, 128 k-points, spin-polarised, light settings) on 4 vCPUs, summing to 2.8 min.", "r²SCAN single point (10 atoms, 128 k-points, spin-polarised, light settings): 8 s on 16 vCPUs (AMD EPYC).", "r²SCAN relaxation (5 atoms, 400 k-points, 5 steps): 30 s on 4 vCPUs (Intel Xeon).", "r²SCAN single point with band energies (5 atoms, 400 k-points, bands at 153 k-points): 29 s on 4 vCPUs (Intel Xeon).", "r²SCAN single point with density of states (5 atoms, 147 k-points, 1,176-point k-mesh for the density of states): 25 s on 4 vCPUs (Intel Xeon).", "r²SCAN+SOC single point with density of states (5 atoms, 147 k-points, 1,176-point k-mesh for the density of states): 15 s on 16 vCPUs (Intel Xeon).", "Together these used 24 vCPU-minutes."]}}